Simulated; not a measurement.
{"formula": "NaErO2", "space_group": "C2/c", "property": "point defect", "of": {"defect": "interstitial O"}, "method": {"name": "HSE06 supercell at one k-point, with the atoms held where r²SCAN left them after a search in PBEsol, and corrected for its size", "program": "VASP 6.6.1, with our DFT code for the band gap and the permittivities, and pydefect 0.10.1 for the correction"}, "notes": ["Charges from +2 to −2 were calculated, in a supercell of 64 atoms whose images lie 9.8 Å apart. There, at one mean-value k-point, away from Γ, VASP relaxed 15 defect structures with PBEsol, and then, with r²SCAN, the best at each charge that the defect held. A relaxation stops, often at its first step in the second functional, once it is predicted to gain under 4 meV more in the first or 8 meV in the second, and that gain is counted. One that runs out of steps may have up to 50 meV left. The size correction (after Kumagai and Oba) uses a static permittivity of 10.8 to 19.1 by axis.", "Each charge's spin was chosen at a k-point that splits degenerate levels, and in PBEsol unless another came close there, so a higher one may be the true one. Only its likeliest places were calculated, so a lower one may have been missed. Only the nearest neighbours are listed, so longer bonds may be left out.", "The remaining notes are on the crystal's structure and ground state.", "Er is calculated as trivalent, with its 4f electrons held in the core, so their moment and levels are left out. Its PAW file is pslibrary's, regenerated with an added f projector that was set by agreement with VASP.", "The gap in r²SCAN is usually too narrow, but the 4f levels that are left out, above all Pr's and Tb's, can really lie inside a wide gap, and make the real one narrower still."], "caution": "Some of these results are doubtful; see the notes after them.", "structure": {"cell": {"a": 6.565, "b": 13.037, "c": 5.847, "beta": 122.92}, "sites": [["Na", "4e", 0, 0.0557, 0.25], ["Na", "4e", 0, 0.8198, 0.25], ["Er", "4e", 0, 0.3067, 0.25], ["Er", "4e", 0, 0.5672, 0.25], ["O", "8f", 0.2056, 0.4365, 0.2082], ["O", "8f", 0.2296, 0.3119, 0.7099]], "relaxed_in": "r²SCAN", "starting_structure": "a measured one from the Crystallography Open Database"}, "values": {"host_band_gap_eV": 5.87, "stable_charges": [1, 0, -2], "further_charges_may_be_stable": true, "transition_levels": [{"charges": "+1/0", "above_valence_band_eV": 0.41, "below_conduction_band_eV": 5.46}, {"charges": "0/-2", "above_valence_band_eV": 3.63, "below_conduction_band_eV": 2.24}]}, "ground_state": {"method": "r²SCAN", "program": "our DFT code", "energy_above_hull_meV_per_atom": 0, "magnetic_order_without_4f_moments": "none"}, "notes_on_the_results": {"notes": ["VASP then ran HSE06 on four of the defect's structures and on the perfect cell, with the atoms held. Those are the states that were stable in r²SCAN or might become so, and the hybrid hasn't tested any other charge. The valence-band top is the perfect cell's highest level, moved by r²SCAN's step from its k-point to the true top, and the gap of 5.9 eV is HSE06's by our DFT code. The 4f electrons of Er are held in the core, so any band edge, level or trapping that they would bring is left out.", "As the Fermi level rises through the gap, the defect's charge goes from +1 to 0, then −2. (+1/0) lies 0.41 eV above the valence-band top and 5.46 eV below the conduction-band bottom. (0/−2) lies 3.63 eV above the valence-band top and 2.24 eV below the conduction-band bottom. It takes more than one electron at once, but there the charge −1 lies 0.01 eV higher, so near that a negative U isn't shown.", "Counting from the valence-band top, the study from r²SCAN's energies, in the same gap, has (+1/0) at 0.73 eV; (0/−1) at 3.39 eV; (−1/−2) at 3.60 eV.", "At a charge of −2, it has 2 Er at 2.09 Å, 2 Na at 2.10 Å and 2 O at 2.46 Å. At a charge of 0, it has 1 O at 1.49 Å. At a charge of +1, with one unpaired electron and 72% of the atoms' spin on two O, it has 1 O at 1.41 Å.", "At a charge of +1, HSE06 leaves a force of 3.0 eV/Å, net of any in the perfect cell, on an atom, so that state might gain up to some tenths of an eV by relaxing.", "HSE06 often makes so wide a gap too narrow, by a few tenths of an eV or, in the widest, by over 2 eV, so levels may lie further from one edge or both than is given, and one just inside the true gap may be missed."], "on_the_method": {"known_error": "This sort of defect wasn't checked systematically, but donors' levels deeper than 0.1 eV were 0.3 eV from measured ones on average, and anion vacancies' 0.5 eV."}}, "run_times": {"this_property": ["Our DFT code, r²SCAN single point (16 atoms, 48 k-points): 14 s on 4 vCPUs (AMD EPYC).", "Our DFT code, HSE06 single point with band energies (16 atoms, 36 k-points, bands at 2 k-points): 74 s on 16 vCPUs (AMD EPYC).", "Our DFT code, r²SCAN single point with band energies (16 atoms, 90 k-points, bands at 4 k-points): 19 s on 4 vCPUs (AMD EPYC).", "Our DFT code, r²SCAN DFPT Γ-point phonons, permittivity and Born charges with their ground state (16 atoms, 48 k-points, 576-point k-mesh for the field's response in a reduced basis): 6.7 min on 16 vCPUs (AMD EPYC).", "pydefect, finite-size charge corrections, 17 runs: 2 to 3 s each on 4 vCPUs, summing to 36 s.", "Its runs, timed or not, include those on the perfect crystal, and the semilocal search for the defect's structures."]}}